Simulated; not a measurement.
{"formula": "ZrTaP", "space_group": "Pnma", "property": "Bader charges", "method": {"name": "r²SCAN, with Bader's analysis of the density", "program": "our DFT code", "known_error": "In our tests on over 100 crystals, our DFT code's and VASP's mean charges of an element differed by 0.01 e in the median, and by about 0.3 e at most, in perchlorates, where our DFT code's match a calculation with all the electrons."}, "notes": ["A Bader charge is not an oxidation state: in a salt it's usually smaller, and in an alloy it also counts how the atoms share the space.", "Our own script averages the atoms' charges, and gives any maximum of the density on a bond between two like atoms of a non-metal or metalloid to those atoms.", "Electrons between the atoms, as in an electride, count as an atom's unless the density has a maximum there.", "The values leave out spin–orbit coupling."], "values": {"mean_charges_e": {"Zr": 1.35, "Ta": 0.43, "P": -1.78}, "mean_basin_volumes_Å3": {"Zr": 14.5, "Ta": 17.1, "P": 19.3}}, "structure": {"cell": {"a": 6.886, "b": 3.562, "c": 8.295}, "sites": [["Zr", "4c", 0.0324, 0.25, 0.1687], ["Ta", "4c", 0.1396, 0.25, 0.5597], ["P", "4c", 0.2634, 0.25, 0.8568]], "relaxed_in": "r²SCAN", "starting_structure": "a calculated one, made by putting other elements into a structure from the Materials Project or the Crystallography Open Database and relaxing it with the learned potential PET-OMat"}, "ground_state": {"method": "r²SCAN", "program": "our DFT code", "energy_above_hull_meV_per_atom": 0, "magnetic_order": "none"}, "run_times": {"this_property": ["Our DFT code, r²SCAN single point with Bader charges (12 atoms, 420 k-points): 59 s on 4 vCPUs (AMD EPYC)."]}}